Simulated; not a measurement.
{"formula": "BaNi4O8", "space_group": "R-3m", "property": "magnetic ground state among collinear orders", "method": {"name": "r²SCAN", "program": "dft", "known_error": "On insulators without a U in our tests, it told rightly whether a magnet has a net moment or is an antiferromagnet in 124 of 135, missed measured ordered moments by 0.4 μB on average, and gave an order to 9 of 22 that really have none."}, "notes": ["The moments are spins alone, and a site's is that within a sphere whose radius is about 0.4 of its atom's shortest bond.", "A label such as Ni1 counts that element's sites, in the structure's order."], "caution": "Some of these results are doubtful; see the notes after them.", "structure": {"cell": {"a": 5.67, "c": 19.028}, "sites": [["Ba", "3a", 0, 0, 0], ["Ni", "3b", 0, 0, 0.5], ["Ni", "9d", 0.5, 0, 0.5], ["O", "6c", 0, 0, 0.2171], ["O", "18h", 0.1578, 0.8422, 0.1154]], "relaxed_in": "r²SCAN", "starting_structure": "a calculated one from the Materials Project"}, "values": {"magnetic_order": "antiferromagnetic", "kind_of_order_is_decided_in_this_method": true, "net_moment_μB_per_formula_unit": 0.0, "site_moments_μB": {"Ni1": [1.65, -1.65], "Ni2": [0.05, -0.05, 0.0], "O2": [0.09, -0.09]}, "list_of_orders": [{"order": "the ground state's order (spins opposed in 2/3 of the Ni1–Ni1 pairs at 5.67 Å and 1/3 at 7.14 Å)", "energy_meV_per_magnetic_atom": -4.4}, {"order": "spins opposed in none of the Ni1–Ni1 pairs at 5.67 Å and all at 7.14 Å", "energy_meV_per_magnetic_atom": -2.5}, {"order": "spins opposed in 2/3 of the Ni1–Ni1 pairs at 5.67 Å and 2/3 at 7.14 Å", "energy_meV_per_magnetic_atom": -1.9}, {"order": "parallel spins", "energy_meV_per_magnetic_atom": 0}]}, "ground_state": {"method": "r²SCAN", "program": "dft", "energy_above_hull_meV_per_atom": 0}, "notes_on_the_results": {"notes": ["By their coarse meshes of k-points, the list's energies can be several meV off.", "Learned potentials relaxed some other structures of this formula and put them higher, and DFT didn't calculate them, so one may still be lower.", "Spins are opposed in 2/3 of the Ni1–Ni1 pairs at 5.67 Å and in 1/3 at 7.14 Å. The spins form alternating (101) layers, 4.8 Å apart.", "This is the lowest state found from 14 collinear starts. The list's distances and energies, per magnetic atom, are from rougher runs with fewer k-points, on the structure relaxed from parallel spins. With the full k-points, and relaxed only where that promised a gain, this state lies 4.4 meV per magnetic atom below parallel spins. Relaxing this order promised next to no gain, so its structure is the one to which the parallel start relaxed. The list leaves out the state without moments, which lies at +879. The atoms that count as magnetic here are 1/4 of the Ni.", "Without a U, the gap in r²SCAN of a compound with moments on an open d shell can be several times too narrow."]}}